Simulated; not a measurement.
{"formula": "K2S3", "space_group": "Cmc2_1", "property": "barrier to an ion's migration", "of": {"ion": "K", "charge": 1, "mechanism": "vacancy", "path": "the easiest"}, "method": {"name": "HSE06 in a supercell, on paths from nudged elastic bands in the learned potential PET-MAD", "program": "The DFT code, with UPET 0.3.1 and ASE 3.30 for the paths", "known_error": "In our tests on 21 barriers of charged defects in insulators, nearly all of them vacancies, HSE06 missed the measured one by 0.16 eV on average and was too low in 17, where r²SCAN missed by 0.13 eV."}, "notes": ["The barrier is the least energy, above the lowest form of one isolated vacancy, at which the hops that were found join into an endless path. The energy to make the vacancy, its binding to other defects, and zero-point motion are left out.", "The supercell has 80 atoms and repeats every 14.3 Å, with the crystal's lattice held. The vacancy is made by removing K⁺, against a uniform background charge, so no polaron goes with it. The lattice is r²SCAN+rVV10's, and HSE06's own could give another barrier. Nothing is added to HSE06 for the dispersion forces that the ground state's method has. The potential has no notion of charge, so its own energies may be those of another charge.", "The potential's own figures and the size corrections come from structures that the learned potential PET-MAD relaxed and DFT didn't. The potential was trained on r²SCAN, and has no notion of charge.", "Each energy has its own size correction, for the strain between the defect and its periodic copies, which the potential finds in a cell of 320 atoms.", "HSE06 samples the supercell's whole zone with one special k-point.", "An element's sites are numbered in the order in which the structure lists them.", "The search follows a limited number of forms and hops, and can miss a lower path.", "Fixed settings of the search for hops, unless a run says otherwise: BFGS relaxes the defect's forms to 0.015 eV/Å or for 150 steps, whichever comes first. Each hop is first relaxed halfway along, in up to 5 of the roomiest ways past the atoms in between. Only hops that may bear on a barrier, and a few more, get a band, by one of those ways. Another way gets one only if its middle lies below that band's top, so a lower way can be missed. A band starts with 5 to 9 images between its ends, and has springs of 1 eV/Å² and the improved tangent. FIRE moves it to 0.3 eV/Å or for 25 steps, and then, with its top image climbing and looser limits for the others, to 0.04 eV/Å or for 80 steps. A band that passes a resting place is split there. A top image that hasn't settled is then moved on its own, by BFGS. A hop is given up if its ends relax to other places, if over 0.12 eV/Å is left on its top image, or if an atom jumps over 2.2 Å between images. In a larger cell BFGS relaxes each form and saddle to 0.01 eV/Å or for 110 steps, with a saddle kept from moving along its unstable mode, or along its band if none is found. It counts as lost there if its fastest atom's distance to one of its 4 nearest neighbours changes by over 0.3 Å. Any band still running 120 minutes into the search is stopped, and so is any relaxation at 180 minutes.", "Fixed settings of the denser bands in PET-MAD: up to 12 hops that still have no saddle, and may decide the easiest path or the barrier that was asked for, get such bands from two starts, and keep the lower. Those have 7 to 35 images between their ends, whatever number the run has set, and springs of 5 eV/Å². FIRE moves them whole for up to 250 steps, and only then do their top images climb, by BFGS. They are given up 220 minutes into the search, and in this potential the search's other two limits on time are 180 minutes longer than usual.", "Fixed settings of DFT's correction of a hop: it takes up to 10 quasi-Newton steps, which start from the potential's force constants and move no atom over 0.2 Å. They end once the next is predicted to change the energy by under 0.02 eV, or 0.06 after the last that is allowed, and that change is added. A saddle whose first forces reach 0.15 eV/Å (rms) is also tested by a step off it, if any step is left. HSE06 takes its own such steps after the semilocal functional's, from that one's geometry and force constants wherever it has settled the cell.", "The remaining notes are on the crystal's structure and ground state.", "The gap in r²SCAN+rVV10 is typically 20 to 30% too narrow, by our tests."], "caution": "Some of these results are doubtful; see the notes after them.", "structure": {"cell": {"a": 7.263, "b": 9.904, "c": 7.325}, "sites": [["K", "4a", 0, 0.077, 0], ["K", "4a", 0, 0.395, 0.2266], ["S", "4a", 0, 0.2956, 0.6811], ["S", "8b", 0.2298, 0.341, 0.8424]], "relaxed_in": "r²SCAN+rVV10", "starting_structure": "a measured one from the Crystallography Open Database"}, "values": {"barrier_eV": 0.27, "path_crosses_the_crystal": "along c", "hops_calculated_in_DFT": [{"between": "K1 and K1", "length_Å": 3.97, "direction": "in the bc plane", "saddle_above_the_lowest_form_eV": 0.27}], "neighbours_of_the_moving_ion": {"at_the_limiting_saddle": "3 S at 2.95 to 3.05 Å, 2 more S at 3.50 Å and 3 K at 3.74 to 4.19 Å", "nearest_other_atom_there": "S at 3.80 Å", "nearest_S_there_had_they_not_moved": "2.61 to 2.84 Å", "nearest_S_when_it_is_on_its_lattice_site": "7 at 3.19 to 3.31 Å"}, "size_correction_in_the_barrier_eV": -0.01, "by_the_learned_potential_alone": {"barrier_eV": 0.34, "energies_along_the_limiting_hop_without_size_correction_eV": [0.0, 0.09, 0.23, 0.34, 0.36, 0.3, 0.18, 0.07, 0.0], "limiting_hop_bows_by_Å": 0.4}}, "ground_state": {"method": "r²SCAN+rVV10", "program": "dft", "energy_above_hull_meV_per_atom": 0, "magnetic_order": "none"}, "notes_on_the_results": {"notes": ["As the potential relaxes it, without DFT, the vacancy is lowest at K1. It is 0.30 eV higher at K2.", "For comparison, r²SCAN+rVV10 by the DFT code puts the limiting saddle 0.31 eV above the same form of the vacancy, with the same correction for the cell's size, where HSE06 has 0.27. r²SCAN+rVV10's forces were already small for the vacancy, which it left as the potential had relaxed it.", "On the vacancy as the potential had relaxed it, HSE06 found forces of 0.13 eV/Å (rms), and took 1 step, which moved atoms by up to 0.04 Å. On the saddle as r²SCAN+rVV10 had relaxed it, HSE06 found forces of 0.19 eV/Å (rms), and took 1 step, which moved atoms by up to 0.04 Å.", "Of 8 candidate hops, the potential has a finished band for 5. With no correction for the cell's size, it has the limiting hop's top at 0.36 eV. The lowest hops that this calculation left to the potential are one from K1 to K2, of 3.56 Å in the bc plane, with its top at 0.48 eV; one from K1 to K2, of 4.16 Å, at 0.69 eV; one from K1 to K2, of 4.38 Å, at 0.78 eV. Those with no finished band include one from K1 to K2, of 5.60 Å along ⟨021⟩, whose roughly relaxed middle lies at 2.23 eV.", "HSE06's barrier was sought only for the easiest path. In the semilocal functional, the easiest path takes 0.31 eV, and joining hops into one network in all three directions takes 0.61 eV, by a calculation that rests partly on structures which only the potential relaxed.", "To the potential this lattice is squeezed, with a mean pressure of 0.7 GPa, which can shift its own values.", "In the supercell the potential has 0.36 eV for the saddle that limits its own easiest path, and on the same structures, with no atom moved, a second potential, PET-OMat, has 0.34 eV.", "The remaining notes are on the crystal's structure and ground state.", "Learned potentials relaxed some other structures of this formula and put them higher, and DFT didn't calculate them, so one may still be lower."]}, "run_times": {"this_property": ["HSE06 single point, 6 runs: from 13 s (10 atoms, 3×3×3 k-mesh) to 89 s (79 atoms, 1 k-point, charged cell) on 16 vCPUs (AMD EPYC), summing to 6.3 min.", "r²SCAN+rVV10 single point (10 atoms, 3×3×3 k-mesh): 5 s on 4 vCPUs (AMD EPYC).", "r²SCAN+rVV10 single point, 3 runs (79 atoms, 1 k-point, charged cell): 11 to 15 s each on 16 vCPUs (AMD EPYC), summing to 40 s.", "The learned potential PET-MAD, relaxations and nudged elastic bands for a vacancy's hops, then single points of the smaller cell in PET-OMat (79 atoms, at least 5 paths, minima and saddles relaxed again with 319 atoms): 2.5 min on 16 vCPUs (AMD EPYC).", "The learned potential PET-MAD, finite-difference Hessian to precondition DFT's steps, 2 runs (79 atoms): 50 to 54 s each on 4 vCPUs (Intel Xeon).", "Together these used 2.7 vCPU-hours."]}}